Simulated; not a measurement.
{"formula": "BaYCu2O5", "space_group": "P4/mmm", "property": "orbital make-up of the electronic states", "method": {"name": "r²SCAN, with Löwdin's projections of the states", "program": "our DFT code", "known_error": "In our tests on 61 crystals, our DFT code and VASP agreed within 0.05 eV on a centre and 1 point on a share nine times in ten, but another choice of orbitals often changes a share by 10 to 60% of itself, and typically moves a centre by 0.1 eV, or by 0.3 for an early metal's d and 0.7 for a metal's p."}, "notes": ["Our DFT code projects the states on free atoms' orbitals, made orthogonal by Löwdin's method, and our own script averages over energy, so counts and shares are approximate.", "A shell's centre is the mean energy of the middle 80% of its filled states, over all its element's atoms, and its marks are the means around their 10% and 90% points. Its count includes its share of the bonds, so a formally empty shell has one too.", "What a shell has below the lowest energy that is counted, as in the 2s bands of N, O and F, is left out, so its count can be short.", "Energies are from the Fermi level, and states are counted down to −12 eV, or −17 for Ba 5p. A shell may have gaps between its marks, so its centre is a mean and needn't be a level. Weight in a distant band can pull a mark far out, and the centre too.", "Densities of states are of both spins, and are converged to about 5%, except beside narrow peaks and in dips. Those at the Fermi level are averaged over about 0.1 eV, so beside a steep edge they take in its tail.", "The rest of the states lies in shells that aren't named, such as most elements' outer s, or in no orbital, as between the atoms. Most metals' empty p shells aren't projected on, so their neighbours' counts and shares take in part of that weight.", "The empty d shell of Ba is projected on for the shares, and not for the counts.", "The d shells of Ba and Y are wide enough to take in part of the neighbours' states, so their weight in the filled states and at the Fermi level can be too high.", "These states are calculated without spin–orbit coupling, which would split Ba 5p.", "The remaining notes are on the crystal's structure and ground state.", "Without a U, r²SCAN can turn an insulating oxide or halide with moments into a metal.", "r²SCAN can give a metal moments that are too large, or that the real one lacks, and can choose the wrong order."], "caution": "The crystal's structure or ground state is in some doubt; see the notes after the results.", "structure": {"cell": {"a": 3.86, "c": 7.473}, "sites": [["Ba", "1a", 0, 0, 0], ["Y", "1b", 0, 0, 0.5], ["Cu", "2h", 0.5, 0.5, 0.2682], ["O", "1c", 0.5, 0.5, 0], ["O", "4i", 0, 0.5, 0.3111]], "relaxed_in": "r²SCAN", "starting_structure": "a calculated one from the Alexandria database"}, "values": {"filled_shells": {"Ba 5p": {"electrons_per_atom": 5.9, "centre_eV": -11.2, "lower_mark_eV": -11.5, "upper_mark_eV": -9.8}, "Y 4d": {"electrons_per_atom": 1.2, "centre_eV": -3.69, "lower_mark_eV": -6.0, "upper_mark_eV": -1.7}, "Cu 3d": {"electrons_per_atom": 9.1, "centre_eV": -3.28, "lower_mark_eV": -5.3, "upper_mark_eV": -1.3}, "O 2p": {"electrons_per_atom": 5.1, "centre_eV": -3.02, "lower_mark_eV": -5.6, "upper_mark_eV": -1.1}}, "states_at_the_fermi_level_per_eV_per_atom": 0.041, "mean_states_per_eV_per_atom_in_ranges_from_the_fermi_level": {"−1.5 to 0 eV": 0.67, "−0.3 to 0 eV": 0.085, "0 to 0.3 eV": 0.099, "0 to 1.5 eV": 0.19}, "shares_at_the_fermi_level_percent": {"O 2p": 49, "Cu 3d": 42, "Y 4d": 1, "Ba 5d": 1, "the rest": 7}, "states_at_the_fermi_level_per_eV_per_atom_of_its_element": {"Ba 5d": 0.002, "Y 4d": 0.002, "Cu 3d": 0.078, "O 2p": 0.036}}, "ground_state": {"method": "r²SCAN", "program": "our DFT code", "energy_above_hull_meV_per_atom": 23, "magnetic_order": "antiferromagnetic"}, "notes_on_the_results": {"notes": ["Within 1.5 eV of the Fermi level the density of states, per eV and atom and averaged over about 0.1 eV, is highest (1.73) at −1.40 eV. It stays above half of that from −2.23 to −1.07 eV, which reaches beyond those 1.5 eV. Within 1.5 eV of the Fermi level it is lowest (0.035) at +0.05 eV.", "The remaining notes are on the crystal's structure and ground state.", "The Cu ions lie on a symmetry axis and, by a rough count from the net moment, may have their d level partly filled, and no run started from a Jahn–Teller distortion that alternates from ion to ion. So r²SCAN could have missed a gap that needs such a distortion, or an order of the orbitals or charges."]}, "run_times": {"this_property": ["Our DFT code, r²SCAN single point with density of states, 2 runs (18 atoms, 7×7×7 k-mesh, 13×13×13 k-mesh for the density of states, spin-polarised): 41 to 45 s each on 16 vCPUs (AMD EPYC).", "Of these, the runs added for the analysis of the shells (methods run: r²SCAN) used 12 vCPU-minutes.", "Of these, the runs added for the analysis of the Fermi level (methods run: r²SCAN) used 11 vCPU-minutes.", "A calculation may also rest on runs that weren't added for it."]}}